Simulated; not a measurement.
{"formula": "LaCuGe2", "space_group": "Cmcm", "property": "plasma frequency and Fermi velocity", "method": {"name": "r²SCAN", "program": "The DFT code and BoltzTraP2 26.3.1", "known_error": "In our tests on 28 metals, its plasma frequencies missed the measured ones by 13% in the median and were mostly too high, most of all in the magnets Fe and FeSn, at 1.7 and 2.6 times the measured."}, "notes": ["BoltzTraP2 interpolated the bands from 1480 irreducible k-points. The sums over the Fermi surface are at 300 K, without spin–orbit coupling. The plasma frequency is Drude's, unscreened. All electrons are taken to have one mean free path λ, which isn't calculated. Correlations that make electrons heavier are left out."], "caution": "Some of these results are doubtful; see the notes after them.", "structure": {"cell": {"a": 4.398, "b": 17.166, "c": 4.267}, "sites": [["La", "4c", 0, 0.1068, 0.25], ["Cu", "4c", 0, 0.3211, 0.25], ["Ge", "4c", 0, 0.4603, 0.25], ["Ge", "4c", 0, 0.751, 0.25]], "relaxed_in": "r²SCAN", "starting_structure": "a calculated one from the Materials Project"}, "values": {"plasma_frequency_eV": 3.47, "rms_fermi_velocity_1e5_m_per_s": 5.81, "resistivity_times_mean_free_path_1e-16_ohm_m2": 26.3, "lowest_plasma_frequency_eV": 2.6, "highest_plasma_frequency_eV": 3.93, "resistivity_times_mean_free_path_along_best_axis_1e-16_ohm_m2": 22.6, "resistivity_times_mean_free_path_along_worst_axis_1e-16_ohm_m2": 36.0}, "ground_state": {"method": "r²SCAN", "program": "dft", "energy_above_hull_meV_per_atom": 0, "magnetic_order": "none"}, "notes_on_the_results": {"notes": ["The plasma frequency is 3.93 eV along a, 3.74 along c and 2.60 along b, with a root mean square of 3.47.", "The resistivity times λ is 22.6 × 10⁻¹⁶ Ω m² along a, 23.8 along c and 36.0 along b, with a harmonic mean of 26.3.", "These figures aren't quite converged: between the two densest k-meshes that were used, the lowest, the middle and the highest plasma frequency differ by 0.01, 0.18 and 0.18 eV, and their root mean square by 4%.", "A check of the slopes at some points suggests that the interpolation makes the plasma frequency about 3% too low."]}, "run_times": {"this_property": ["r²SCAN single point with band energies (8 atoms, 270 k-points, bands at 88 k-points): 12 s on 4 vCPUs (AMD EPYC).", "r²SCAN single point with band energies, 6 runs (8 atoms, 270 k-points): from 6 s (bands at 224 k-points) to 61 s (bands at 1,480 k-points) on 16 vCPUs, summing to 2.5 min.", "BoltzTraP2, band interpolation and Boltzmann transport, 4 runs (8 atoms): from 5 s (5 bands, 88 irreducible k-points) to 14 s (6 bands, 1,480 irreducible k-points) on 4 vCPUs (AMD EPYC), summing to 32 s.", "Together these used 44 vCPU-minutes."]}}